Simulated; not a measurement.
{"property": "XPS core-level shifts at a defect", "host": "cuprite Cu₂O", "formula": "Cu2O", "space_group": "Pn-3m", "defect": "Mg on a site of Cu next to a vacancy of Cu", "symbol": "Mg_Cu–v_Cu(0)", "charge": 0, "series": ["Core-level shifts of Mg in cuprite Cu₂O", "Core-level shifts of the host's atoms around a guest on a site of Cu next to a vacancy of Cu in cuprite Cu₂O"], "method": "Every value is calculated by DFT, and not measured, in the plane-wave PAW program VASP 6.6.1. The cell has 120 sites, on a lattice from r²SCAN in our DFT code, with one mean-value k-point, a cutoff of 410 eV, a finer grid for the density than usual and the PAW files Cu, Mg_GW and O. The start is the lowest state of this charge in an earlier search of many sites, shapes and spins, in r²SCAN and HSE06. Its relaxation is in the meta-GGA r²SCAN, as a closed shell. That state's bonds, charges and core levels are used to choose at most three atoms, within 5.5 Å of the defect. On that structure, r²SCAN, the screened hybrid HSE06 and the GGA PBEsol give each one's binding energy as the difference of two total energies (ΔSCF), without and with a whole core hole. Its electron leaves the cell, the valence electrons relax, and the atoms and the other core electrons are held. The hole has no spin, and there is no spin–orbit coupling. Such an energy holds a constant of the PAW file, so only its shift is given, from a reference in the same supercell. Our own code aligns each cell with the perfect one by its far atoms' core levels, and takes out the potential of a charged defect's images, as Kumagai and Oba's point charges (Phys. Rev. B 89, 195205) in the crystal's calculated static permittivity. Bader charges are from critic2, with the smooth valence density summed in the whole density's basins, so they can differ from all-electron ones. The warm-ups start from neutral atoms' density, which in a charged cell draws a harmless warning from VASP's mixer (BRMIX).", "definitions": "A positive shift is to a higher binding energy. It's that between two peaks of one sample, with one Fermi level, in the limit of few defects. A defect that moves the Fermi level also moves all the peaks together, which isn't counted. A charged defect's own potential is counted, with no screening by free carriers or by a nearby defect of the other sign. The initial-state part is from the Kohn–Sham core level in the ground state, and the screening part is the rest, which is negative where the electrons screen the hole better than at the reference. The final state is the one that an SCF with a closed shell reached, and there are no satellites, widths or intensities. Few atoms lie beside a dilute defect, so a shift doesn't show that its peak could be seen. A small v is a vacancy.", "lab_check": "This method missed its lab check, whose mark was a mean miss of 25%. On 36 shifts of a host's atom with one or two known bonds changed, r²SCAN's mean miss was 0.63 eV, or 56% of the measured shifts' mean size (59% in HSE06 and 52% in PBEsol). Of the 34 that were measured at 0.3 eV or more, it gave 33 the right sign and 1 almost no shift, but it gave the smaller shift of Si–H in silicon the wrong sign. All are lines of O, C, Si, Ge or As, so no metal's line was checked, and none was measured at a lone defect in a bulk crystal. They are of the same bond at a surface, at an interface or in a film, where its strain, screening and charge differ. Our shift was too large in 13 of the 14 where our defect was charged (mostly O–H), and too small in 15 of the 22 where it was neutral. On 6 shifts between two forms of a guest, mostly in heavily doped or implanted samples, r²SCAN's mean miss was 2.55 eV (89%), with every sign right. Most of that miss is from two shifts in SiO₂ between forms of opposite charge, which it made about 2.5 times too large.", "known_error": "In our tests in r²SCAN, a cell about twice as large moved 35 shifts at 16 charged defects by a mean 0.02 eV (1.5% of their mean size) and at most 0.08, and 12 shifts at 6 neutral ones by a mean 0.04 eV (6%) and at most 0.15, at a deep defect in silicon. A cutoff of 600 eV with harder PAW files for the light elements moved 20 shifts by a mean 0.01 eV (0.7%). Like atoms' core levels in the perfect cells differ by up to 0.04 eV, and mostly by under 0.01, so a shift of under 0.1 eV means little. Searching 61 defects again, with three times the random moves, found a lower state at 7 of their 183 stable charges (4%).", "notes": ["In our test on one pair of gas molecules, the frozen core of this PAW file for Mg made the Mg 2p shift 13% larger than all-electron ΔSCF's in PySCF."], "lines": [{"line": "Mg 2p", "atom": "Mg1", "which": "the defect's own Mg", "neighbours_in_r²SCAN": "4 O at 1.99 to 2.00 Å", "Bader_charge_in_r²SCAN_e": 1.68, "against": "the line of Mg_Cu(+1) in the same crystal", "shift_eV": {"r²SCAN": -0.84, "HSE06": -0.91, "PBEsol": -0.8}, "agreement_between_methods": "The three methods agree on the sign. They span 0.11 eV, or 13% of their mean size.", "parts_in_r²SCAN_eV": {"initial_state": -0.86, "screening": 0.02}, "alignment_and_images_included_in_r²SCAN_eV": -0.51, "reference_sites_in_r²SCAN": [{"neighbours": "4 O at 1.94 to 2.09 Å", "Bader_charge_e": 1.68}]}, {"line": "O 1s", "atom": "O4", "which": "the O whose bonds the defect changes most, or one of several such, which is on or near a site of its own, 1.6 Å from the nearest part of the defect", "neighbours_in_r²SCAN": "3 Cu at 1.86 Å and 1 Mg at 2.00 Å", "Bader_charge_in_r²SCAN_e": -1.2, "against": "the line of O in the perfect crystal", "shift_eV": {"r²SCAN": -0.39, "HSE06": -0.39, "PBEsol": -0.42}, "agreement_between_methods": "The three methods agree on the sign. They span 0.03 eV, or 7% of their mean size.", "parts_in_r²SCAN_eV": {"initial_state": -0.48, "screening": 0.09}, "alignment_and_images_included_in_r²SCAN_eV": -0.1, "reference_sites_in_r²SCAN": [{"neighbours": "4 Cu at 1.84 Å", "Bader_charge_e": -1.1}]}], "structure_in_r²SCAN": {"shape": "One Mg lies between the sites, with 4 O at 1.99 to 2.00 Å. A 2-fold site of Cu is empty, 1.50 Å from the Mg. A 2-fold site of Cu is empty, 1.50 Å from the Mg. The two empty sites are 3.00 Å apart.", "largest_force_eV_per_Å": 0.03, "triplet_above_the_closed_shell_at_this_structure_and_k_point_eV": 1.02, "nearest_and_most_shifted_atoms": {"columns": "atom, x, y and z (Å from the defect's middle), Bader charge (e), and initial-state shift (eV; Cu 2p, Mg 2p and O 1s) from its own site in the perfect crystal, or for one of the defect's own atoms from its reference", "rows": ["Mg1 -0.004 0.000 0.000 +1.68 -0.86", "O2 -0.960 -1.749 0.027 -1.20 -0.46", "O3 0.960 0.022 -1.748 -1.20 -0.47", "O4 0.963 -0.023 1.747 -1.20 -0.48", "O5 -0.958 1.751 -0.021 -1.20 -0.45", "Cu6 2.011 1.049 -2.891 +0.55 -0.07", "Cu7 2.011 -1.052 2.891 +0.55 -0.07", "Cu8 -2.009 -2.925 1.013 +0.55 -0.03", "Cu9 -2.011 2.923 -1.008 +0.55 -0.03", "Cu10 2.312 -1.095 -1.126 +0.51 +0.10", "Cu11 2.316 1.095 1.127 +0.51 +0.09", "Cu12 -2.314 1.165 1.111 +0.51 +0.10", "Cu13 -2.312 -1.168 -1.112 +0.50 +0.10", "Cu14 0.027 0.993 2.998 +0.54 -0.06", "Cu15 0.027 -0.999 -2.998 +0.54 -0.06", "Cu16 -0.049 -3.031 -0.970 +0.54 -0.03"]}, "references": {"Mg_Cu(+1)": "One Mg lies between the sites, with 4 O at 1.94 to 2.09 Å. A 2-fold site of Cu is empty, 1.19 Å from the Mg. Of the host's other atoms, these have drawn together: Cu–Cu from 3.00 to 2.49 Å, Cu–Cu from 3.00 to 2.32 Å and Cu–Cu from 3.00 to 2.49 Å."}, "primitive_cell_Å": ["4.2470 0.0000 0.0000", "0.0000 4.2470 0.0000", "0.0000 0.0000 4.2470"], "supercell_matrix": [[-2, 1, 2], [2, -2, 1], [2, 1, 2]], "nearest_image_Å": 12.7}, "run_times": ["r²SCAN relaxation in VASP, with core levels and a triplet's single point, 2 runs (119 to 120 atoms): 1,773 to 3,001 s each on 16 vCPUs (AMD EPYC).", "r²SCAN relaxation of the perfect cell in VASP, with core levels (120 atoms): 454 s on 16 vCPUs (AMD EPYC).", "r²SCAN single point in VASP, and its Bader charges in critic2, 3 runs (119 to 120 atoms): 458 to 700 s each on 16 vCPUs (AMD EPYC, Intel Xeon).", "r²SCAN single points without a core hole and with each, in VASP, from a semilocal warm-up, 3 runs (119 to 120 atoms): 668 to 1,076 s each on 16 vCPUs (AMD EPYC, Intel Xeon).", "HSE06 single point without a core hole, in VASP, from a semilocal warm-up, 3 runs (119 to 120 atoms): 1,440 to 2,328 s each on 16 vCPUs (AMD EPYC).", "HSE06 single point with a core hole, in VASP, from a semilocal warm-up, 4 runs (119 to 120 atoms): 1,105 to 2,188 s each on 16 vCPUs (AMD EPYC, Intel Xeon).", "PBEsol single points without a core hole and with each, in VASP, from a semilocal warm-up, 3 runs (119 to 120 atoms): 351 to 510 s each on 16 vCPUs (AMD EPYC).", "PBEsol single point without a core hole, in VASP, from a semilocal warm-up (120 atoms): 175 s on 16 vCPUs (AMD EPYC)."]}